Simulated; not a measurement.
{"material": "amorphous Al₃₈Nb₁₁Te₅₁ oxide", "nominal_atomic_percent": {"Al": 13.26, "Nb": 3.84, "O": 65.1, "Te": 17.8}, "how_its_cells_were_made": "The learned potential PET-MAD-S 1.6 cooled 6 melts of about 101 atoms (starting temperature 3100 to 3400 K) at 68 to 76 K/ps, with its pressure corrected to DFT's, to 45% of their starting temperature, and then to 300 K in a few ps. VASP, in r²SCAN+rVV10 without spin, then relaxed each glass's atoms and volume at 0 K. Springs kept the hot anions from pairing. So fast a quench leaves more disorder than a real glass has, and the composition may really crystallise or unmix.", "cell": "Number 2 of 6. One cell's values scatter about the glass's.", "atoms_in_the_cell": {"Al": 12, "Nb": 4, "O": 64, "Te": 18}, "structure": {"method": "A learned potential's quench, last relaxed in r²SCAN+rVV10 by our DFT code.", "cubic_cell_side_angstrom": 11.182, "positions_angstrom": {"Al": [[2.3, 9.18, 7.29], [9.13, 5.55, 0.57], [8.55, 2.88, 1.81], [2.68, 0.27, 2.33], [2.39, 9.08, 3.93], [2.37, 6.08, 7.77], [7.82, 8.6, 1.26], [0.74, 10.96, 5.17], [6.43, 1.67, 10.56], [2.54, 7.5, 1.35], [10.82, 7.76, 2.65], [7.01, 8.47, 4.44]], "Nb": [[11.01, 4.87, 3.57], [0.36, 7.52, 9.87], [5.26, 7.55, 7.02], [4.67, 3.86, 7.32]], "O": [[10.31, 6.05, 2.23], [7.56, 2.07, 9.26], [10.66, 10.22, 6.17], [1.3, 5.91, 3.8], [7.83, 6.88, 4.52], [1.04, 3.81, 2.23], [3.77, 10.06, 3.25], [9.97, 0.54, 10.27], [3.21, 3.24, 6.06], [10.41, 3.51, 9.17], [10.45, 0.79, 4.5], [3.32, 10.49, 0.86], [0.88, 6.26, 8.63], [8.3, 9.18, 5.44], [8.2, 5.09, 10.09], [10.54, 7.89, 4.37], [5.65, 5.14, 0.14], [1.8, 7.69, 10.97], [4.57, 5.82, 6.28], [1.88, 1.27, 0.9], [7.76, 6.82, 0.89], [6.22, 10.75, 7.58], [9.87, 3.22, 3.19], [0.74, 3.29, 4.72], [3.35, 10.52, 7.84], [1.32, 10.54, 10.22], [3.17, 7.65, 7.53], [0.81, 8.9, 8.26], [10.3, 6.59, 10.82], [1.48, 1.99, 9.48], [9.61, 8.66, 1.78], [8.21, 10.25, 0.53], [9.57, 1.2, 1.84], [1.58, 1.06, 6.11], [1.26, 4.32, 10.86], [4.76, 1.97, 7.82], [6.0, 3.71, 5.82], [3.57, 1.77, 2.75], [4.85, 2.13, 0.19], [7.92, 4.63, 1.85], [3.37, 4.75, 8.34], [10.36, 9.24, 10.13], [5.62, 8.58, 5.53], [7.39, 2.6, 3.34], [1.39, 8.24, 2.52], [9.03, 10.1, 8.08], [4.21, 7.99, 1.57], [1.41, 10.81, 3.45], [9.72, 3.8, 0.59], [9.92, 5.31, 5.09], [3.28, 7.57, 4.45], [6.79, 8.78, 2.75], [1.86, 5.62, 6.16], [1.9, 9.56, 5.59], [5.23, 8.58, 8.73], [6.26, 8.78, 0.07], [7.27, 2.17, 0.82], [5.99, 4.44, 8.66], [5.81, 0.03, 10.2], [6.82, 6.8, 7.47], [9.58, 1.7, 7.38], [5.21, 3.92, 2.4], [2.84, 5.79, 1.56], [6.31, 1.03, 5.25]], "Te": [[1.37, 2.88, 6.44], [6.29, 5.56, 1.9], [8.75, 3.1, 8.27], [8.9, 10.82, 6.33], [4.96, 9.7, 1.66], [0.01, 2.8, 10.76], [2.64, 0.68, 10.4], [6.58, 5.9, 9.75], [7.36, 2.53, 5.19], [6.62, 9.68, 9.49], [3.08, 5.75, 4.71], [11.06, 1.71, 3.02], [10.97, 10.64, 8.84], [9.36, 7.12, 5.6], [2.53, 4.01, 1.11], [10.04, 10.55, 0.67], [5.38, 2.01, 2.07], [4.69, 0.3, 6.78]]}}, "density": {"method": "The volume that VASP's r²SCAN+rVV10 gave after the learned potential's quench.", "known_error": "It was 4% from the measured density (root mean square) in 45 oxide glasses and dense films.", "g_per_cm3": 4.77}, "thermal_conductivity": {"method": "Calculated by the harmonic theory of Allen and Feldman, in r²SCAN+rVV10 without spin, by our plane-wave PAW DFT code. That relaxed the cell's atoms again at its volume, to 0.003 eV/Å, and found its force constants by perturbation theory, at 500 eV and Γ. They were interpolated to 4×4×4 wavevectors, with the long-ranged forces of the Born charges. A mode's diffusivity sums its couplings to the others by the heat flux, and we gave that sum's delta function a Gaussian's standard deviation of 1.2 meV, which is four spacings of the lower half of the modes. The modes have Bose–Einstein statistics, and the structure is frozen at every temperature. Anharmonicity, the long free paths of sound waves, any electrons' heat and a film's interfaces are left out.", "known_error": "It usually reads low, and it failed its check on films. For about 55 bulk oxide glasses at room temperature, it gave a median 0.8 of the measured value, and 0.65 to 1.1 for eight in ten. About a quarter of those were measured as diffusivities, which we multiplied by our own heat capacities. For 19 oxide and nitride films the median was 0.8 too, but that range was 0.5 to 1.6, and it predicted the changes between one laboratory's films no better than assuming none. In–Zn and In–Ga–Zn oxides read 0.45 to 0.75, and no oxide of Hf or Zr could be checked. Other temperatures are nearly unchecked, and the cold values can be much lower still, as Si₃N₄'s was at 100 K.", "at_300_k_w_per_m_k": 0.643, "along_x_y_and_z_at_300_k_w_per_m_k": [0.625, 0.68, 0.624], "by_temperature_w_per_m_k": {"100 K": 0.321, "150 K": 0.443, "200 K": 0.532, "250 K": 0.597, "300 K": 0.643, "400 K": 0.703, "500 K": 0.737, "600 K": 0.758}}, "dielectric_response": {"method": "Perturbation theory in r²SCAN+rVV10 by our DFT code, on a shifted 2×2×2 mesh, with the ions' part from the harmonic modes at Γ. One soft mode can dominate that part in a cell.", "known_error": "These weren't themselves checked against measurements. In 356 oxide cells both constants were a median 2% above those of a method in VASP, whose static constant erred by about 25% against measured oxides. That one was 1.6 to 1.8 times too high for five of nine films with much La or Zr, and only 0.4 to 0.6 of the four highest measured constants, those of Nb₂O₅, SrTa₂O₆, LaLuO₃ and a bismuth borate.", "electronic_dielectric_constant": 3.98, "static_dielectric_constant": 14.8, "mean_born_charges_e": {"Al": 3.16, "Nb": 5.62, "O": -2.1, "Te": 4.11}}, "run_times": ["r²SCAN+rVV10 relaxation, perturbation theory with a field and Allen–Feldman sums in our DFT code (98 atoms): 634 s on 16 vCPUs (AMD EPYC)."]}